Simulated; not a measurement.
{"formula": "Na5WO4N", "space_group": "Cmc2_1", "property": "Raman spectrum", "method": {"name": "harmonic modes at Γ, from force constants, Born charges and Raman tensors by perturbation theory in r²SCAN, with Placzek's formula for a powder's areas at 532 nm and 300 K, off resonance", "program": "The DFT code, with our own scripts for the modes, their symmetries and their areas", "known_error": "In our tests on 40 insulators, half of 110 measured Raman lines were met within 1.4%, and nine in ten within 7%; the line of largest area was the one that is measured strongest in 8 of 10 crystals (whose spectra we took from memory), and no efficiency was set against a measured one."}, "notes": ["Strongest means of largest area. Widths aren't calculated, and a narrow line may stand taller.", "Only a few kinds of bond are examined in naming a mode's motion, so it may also stretch others.", "Stability away from Γ wasn't calculated.", "The values leave out spin–orbit coupling.", "The remaining notes are on the crystal's structure and ground state.", "In a wide-gap oxide of Ti, V, Nb, Ta, Mo or W, the gap in r²SCAN is typically 0 to 15% below the measured edge of absorption, by our tests."], "values": {"lines_allowed_by_symmetry": 63, "strongest_line_cm-1": 931, "strongest_line_percent_of_area": 54, "strongest_line_efficiency_1e-9_per_cm_per_sr": 130, "total_efficiency_1e-9_per_cm_per_sr": 250, "lines": [{"frequency_cm-1": 62, "symmetry": "A2", "area_percent_of_strongest": "<1", "kinetic_energy_and_motion": "W 56%, Na 23%"}, {"frequency_cm-1": 77, "symmetry": "A1", "area_percent_of_strongest": "<1", "kinetic_energy_and_motion": "Na 45%, W 32%"}, {"frequency_cm-1": 95, "symmetry": "B2", "area_percent_of_strongest": "<1", "kinetic_energy_and_motion": "Na 48%, W 43%"}, {"frequency_cm-1": 97, "symmetry": "A1", "area_percent_of_strongest": "<1", "kinetic_energy_and_motion": "Na 41%, W 34%, O 15%"}, {"frequency_cm-1": 102, "symmetry": "B2", "area_percent_of_strongest": 7, "kinetic_energy_and_motion": "Na 54%, N 20%, W 19%"}, {"frequency_cm-1": 105, "symmetry": "A2", "area_percent_of_strongest": "<1", "kinetic_energy_and_motion": "Na 91%"}, {"frequency_cm-1": 106, "symmetry": "A1", "area_percent_of_strongest": "<1", "kinetic_energy_and_motion": "Na 86%"}, {"frequency_cm-1": 124, "symmetry": "B1", "area_percent_of_strongest": "<1", "kinetic_energy_and_motion": "Na 85%"}, {"frequency_cm-1": 142, "symmetry": "A2", "area_percent_of_strongest": "<1", "kinetic_energy_and_motion": "Na 84%"}, {"frequency_cm-1": 145, "symmetry": "A1", "area_percent_of_strongest": 1, "kinetic_energy_and_motion": "Na 63%, O 19%"}, {"frequency_cm-1": 153, "symmetry": "B1", "area_percent_of_strongest": 2, "kinetic_energy_and_motion": "Na 90%"}, {"frequency_cm-1": 154, "symmetry": "B2", "area_percent_of_strongest": "<1", "kinetic_energy_and_motion": "Na 59%, W 29%"}, {"frequency_cm-1": 160, "symmetry": "A2", "area_percent_of_strongest": "<1", "kinetic_energy_and_motion": "Na 90%"}, {"frequency_cm-1": 167, "symmetry": "B1", "area_percent_of_strongest": "<1", "kinetic_energy_and_motion": "Na 92%"}, {"frequency_cm-1": 169, "symmetry": "B2", "area_percent_of_strongest": "<1", "kinetic_energy_and_motion": "Na 79%"}, {"frequency_cm-1": 172, "symmetry": "A1", "area_percent_of_strongest": "<1", "kinetic_energy_and_motion": "Na 98%"}, {"frequency_cm-1": 184, "symmetry": "B2", "area_percent_of_strongest": "<1", "kinetic_energy_and_motion": "Na 96%"}, {"frequency_cm-1": 187, "symmetry": "B2", "area_percent_of_strongest": "<1", "kinetic_energy_and_motion": "Na 99%"}, {"frequency_cm-1": 199, "symmetry": "A1", "area_percent_of_strongest": 2, "kinetic_energy_and_motion": "Na 93%"}, {"frequency_cm-1": 211, "symmetry": "A2", "area_percent_of_strongest": "<1", "kinetic_energy_and_motion": "O 49%, Na 48%"}, {"frequency_cm-1": 212, "symmetry": "B1", "area_percent_of_strongest": 2, "kinetic_energy_and_motion": "Na 69%, O 23%"}, {"frequency_cm-1": 215, "symmetry": "A1", "area_percent_of_strongest": 3, "kinetic_energy_and_motion": "Na 85%"}, {"frequency_cm-1": 230, "symmetry": "A2", "area_percent_of_strongest": "<1", "kinetic_energy_and_motion": "Na 82%"}, {"frequency_cm-1": 233, "symmetry": "B1", "area_percent_of_strongest": 2, "kinetic_energy_and_motion": "Na 75%"}, {"frequency_cm-1": 237, "symmetry": "B2", "area_percent_of_strongest": "<1", "kinetic_energy_and_motion": "Na 47%, O 29%"}, {"frequency_cm-1": 240, "symmetry": "B1", "area_percent_of_strongest": "<1", "kinetic_energy_and_motion": "Na 51%, O 46%"}, {"frequency_cm-1": 244, "symmetry": "B2", "area_percent_of_strongest": "<1", "kinetic_energy_and_motion": "Na 80%"}, {"frequency_cm-1": 252, "symmetry": "A2", "area_percent_of_strongest": "<1", "kinetic_energy_and_motion": "Na 73%, O 24%"}, {"frequency_cm-1": 260, "symmetry": "A2", "area_percent_of_strongest": "<1", "kinetic_energy_and_motion": "Na 65%, O 29%"}, {"frequency_cm-1": 261, "symmetry": "A1", "area_percent_of_strongest": "<1", "kinetic_energy_and_motion": "Na 81%"}, {"frequency_cm-1": 262, "symmetry": "B1", "area_percent_of_strongest": 1, "kinetic_energy_and_motion": "Na 59%, O 41%"}, {"frequency_cm-1": 278, "symmetry": "B2", "area_percent_of_strongest": "<1", "kinetic_energy_and_motion": "Na 88%"}, {"frequency_cm-1": 287, "symmetry": "B1", "area_percent_of_strongest": "<1", "kinetic_energy_and_motion": "Na 56%, O 35%"}, {"frequency_cm-1": 288, "symmetry": "A2", "area_percent_of_strongest": "<1", "kinetic_energy_and_motion": "Na 58%, O 40%"}, {"frequency_cm-1": 294, "symmetry": "A1", "area_percent_of_strongest": "<1", "kinetic_energy_and_motion": "Na 58%, N 30%"}, {"frequency_cm-1": 310, "symmetry": "B1", "area_percent_of_strongest": "<1", "kinetic_energy_and_motion": "O 43%, Na 30%, N 19%"}, {"frequency_cm-1": 311, "symmetry": "B2", "area_percent_of_strongest": "<1", "kinetic_energy_and_motion": "Na 87%"}, {"frequency_cm-1": 323, "symmetry": "A2", "area_percent_of_strongest": "<1", "kinetic_energy_and_motion": "O 36%, Na 32%, N 30%"}, {"frequency_cm-1": 328, "symmetry": "A1", "area_percent_of_strongest": "<1", "kinetic_energy_and_motion": "Na 80%, O 17%"}, {"frequency_cm-1": 342, "symmetry": "A2", "area_percent_of_strongest": "<1", "kinetic_energy_and_motion": "O 60%, Na 34%"}, {"frequency_cm-1": 343, "symmetry": "B1", "area_percent_of_strongest": "<1", "kinetic_energy_and_motion": "O 46%, Na 45%"}, {"frequency_cm-1": 358, "symmetry": "A1", "area_percent_of_strongest": 2, "kinetic_energy_and_motion": "O 49%, N 30%"}, {"frequency_cm-1": 363, "symmetry": "B2", "area_percent_of_strongest": 8, "kinetic_energy_and_motion": "O 48%, N 42%"}, {"frequency_cm-1": 394, "symmetry": "B1", "area_percent_of_strongest": 1, "kinetic_energy_and_motion": "O 77%"}, {"frequency_cm-1": 395, "symmetry": "A2", "area_percent_of_strongest": 4, "kinetic_energy_and_motion": "O 73%, Na 16%"}, {"frequency_cm-1": 398, "symmetry": "A1", "area_percent_of_strongest": "<1", "kinetic_energy_and_motion": "O 73%, Na 22%"}, {"frequency_cm-1": 413, "symmetry": "A1", "area_percent_of_strongest": 1, "kinetic_energy_and_motion": "O 80%"}, {"frequency_cm-1": 414, "symmetry": "A2", "area_percent_of_strongest": 6, "kinetic_energy_and_motion": "O 46%, N 44%"}, {"frequency_cm-1": 416, "symmetry": "B2", "area_percent_of_strongest": 3, "kinetic_energy_and_motion": "O 85%"}, {"frequency_cm-1": 420, "symmetry": "B1", "area_percent_of_strongest": 1, "kinetic_energy_and_motion": "O 47%, N 37%"}, {"frequency_cm-1": 436, "symmetry": "B2", "area_percent_of_strongest": 2, "kinetic_energy_and_motion": "O 81%"}, {"frequency_cm-1": 510, "symmetry": "A1", "area_percent_of_strongest": "<1", "kinetic_energy_and_motion": "O 98%"}, {"frequency_cm-1": 514, "symmetry": "A2", "area_percent_of_strongest": "<1", "kinetic_energy_and_motion": "O 99%"}, {"frequency_cm-1": 517, "symmetry": "B1", "area_percent_of_strongest": 3, "kinetic_energy_and_motion": "O 99%"}, {"frequency_cm-1": 522, "symmetry": "B2", "area_percent_of_strongest": "<1", "kinetic_energy_and_motion": "O 92%"}, {"frequency_cm-1": 545, "symmetry": "A1", "area_percent_of_strongest": "<1", "kinetic_energy_and_motion": "O 91%"}, {"frequency_cm-1": 568, "symmetry": "B1", "area_percent_of_strongest": "<1", "kinetic_energy_and_motion": "O 94%"}, {"frequency_cm-1": 569, "symmetry": "A2", "area_percent_of_strongest": "<1", "kinetic_energy_and_motion": "O 94%"}, {"frequency_cm-1": 663, "symmetry": "B2", "area_percent_of_strongest": 3, "kinetic_energy_and_motion": "O 87%"}, {"frequency_cm-1": 690, "symmetry": "A1", "area_percent_of_strongest": 10, "kinetic_energy_and_motion": "O 90%"}, {"frequency_cm-1": 691, "symmetry": "B2", "area_percent_of_strongest": "<1", "kinetic_energy_and_motion": "O 89%"}, {"frequency_cm-1": 931, "symmetry": "A1", "area_percent_of_strongest": 100, "kinetic_energy_and_motion": "N 88%; stretches W–N"}, {"frequency_cm-1": 935, "symmetry": "B2", "area_percent_of_strongest": 5, "kinetic_energy_and_motion": "N 88%; stretches W–N"}], "optical_modes_by_where_symmetry_allows_them": {"Raman": "15A2", "Raman and infrared": "17A1 + 14B1 + 17B2"}, "mean_electronic_permittivity": 3.0}, "structure": {"cell": {"a": 9.808, "b": 5.758, "c": 10.557}, "sites": [["Na", "4a", 0, 0.0878, 0], ["Na", "8b", 0.1848, 0.1511, 0.2308], ["Na", "8b", 0.1919, 0.4816, 0.4799], ["W", "4a", 0, 0.2906, 0.7156], ["O", "8b", 0.1354, 0.2221, 0.8459], ["O", "8b", 0.1366, 0.1691, 0.6012], ["N", "4a", 0, 0.4057, 0.1859]], "relaxed_in": "r²SCAN", "starting_structure": "a calculated one from the Materials Project"}, "ground_state": {"method": "r²SCAN", "program": "dft", "energy_above_hull_meV_per_atom": 0, "magnetic_order": "none"}, "notes_on_the_results": {"notes": ["In the vibration at 931 cm⁻¹, with the largest move of an atom taken as 0.1 Å, the first-order changes of length include +0.11 Å for W–N (1.78 Å long) and −0.08 to −0.06 Å for Na–N (2.38 to 2.68 Å long, and changing most at 2.68).", "For the three strongest lines, the sites with at least 15% of the kinetic energy are: N (88%) in the A1 line at 931 cm⁻¹; O2 (51%) and O1 (39%) in the A1 line at 690 cm⁻¹; O1 (44%) and N (42%) in the B2 line at 363 cm⁻¹. An element's sites are numbered in the structure's order.", "Polar modes are given at their transverse frequencies, with only the Raman area that is scattered within about 15 cm⁻¹ of those. Their longitudinal and oblique waves scatter at other frequencies, up to 971 cm⁻¹, and are left out of the lines, the total and the shares."]}, "run_times": {"this_property": ["r²SCAN DFPT Γ-point phonons, permittivity and Born charges with their ground state (22 atoms, 32 k-points, further k-points of its own for the field's response): 43 s on 16 vCPUs (AMD EPYC).", "r²SCAN DFPT Raman tensors and χ⁽²⁾ with their ground state (22 atoms, 18 k-points, 32-point k-mesh for the density and further k-points of its own for the field's response): 73 s on 16 vCPUs (AMD EPYC).", "Together these used 31 vCPU-minutes."]}}